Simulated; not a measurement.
{"formula": "Tl3NpSb2Te6", "space_group": "C2/m", "property": "relaxed structure and formation energy", "method": {"name": "r²SCAN+rVV10", "program": "dft", "known_error": "On compounds of Pa to Cm in our tests, with or without rVV10, it missed over 50 measured formation enthalpies by 0.07 to 0.08 eV per atom and 147 volumes by 2.2% on average."}, "notes": ["A learned potential took the relaxation's first steps, and DFT finished it. No distortion of lower symmetry was looked for, except any that an order of spins or orbitals brings, so the crystal may be unstable against one.", "The values with spin–orbit coupling rest on a further run, with no atom moved and the spins started along c. All the others leave it out. With Pa to Cm we haven't tested the coupling's effect on the formation energy against measurement, and it can differ much between functionals and between programs.", "The hull is built from a list of measured and predicted phases of these elements, in the same method. Most of those were relaxed by a learned potential and then loosely by DFT, which in a few left the potential's cell as it was.", "In our tests the cohesive energies of Th to Cm missed by up to 1 eV per atom.", "Without spin–orbit coupling, which lowers free atoms of Tl, Pb, Bi and Po, the cohesive energy is too high.", "A label such as Tl1 counts that element's sites, in the structure's order.", "Our list of phases has no other structure of this formula, so none was compared.", "A partly filled 5f shell has several states in r²SCAN, and a calculation can end in one that is up to 0.1 eV per atom above the lowest, with another gap and another ranking of the magnetic orders.", "The moments on neptunium are the spins alone, without the orbital moment, which opposes the spin and is usually as large or larger. The real moments on neptunium, and their order, may be quite different, or they may vanish.", "Neptunium has no stable isotope, so this crystal is radioactive.", "Its gap is called direct or indirect in the zone of the magnetic cell, which is twice as large as the crystal's primitive cell and folds its bands.", "Its band edges weren't searched for again with spin–orbit coupling, so its gap with that may be too wide. Its two gaps alone don't show whether spin–orbit coupling has inverted the bands.", "With moments on an open 5f shell, the gap in r²SCAN+rVV10 was typically one to two thirds of HSE06's in our tests, both without spin–orbit coupling, which may narrow them.", "With spin–orbit coupling a gap in r²SCAN+rVV10 is usually too narrow, unless the bands are inverted, so it needn't be nearer the real one than the gap without.", "r²SCAN+rVV10 can choose the wrong magnetic order, or give one to a crystal that really has none."], "caution": "Some of these results are doubtful; see the notes after them.", "values": {"formation_energy_eV_per_atom": -0.491, "energy_above_hull_meV_per_atom": 10, "cohesive_energy_eV_per_atom": 3.21, "band_gap_eV": 0.66, "gap_is_direct": false, "least_direct_gap_eV": 0.86, "density_g_per_cm3": 7.5, "volume_Å3_per_atom": 34.29, "magnetic_order": "antiferromagnetic", "kind_of_order_is_decided_in_this_method": false, "net_moment_μB_per_formula_unit": 0.0, "formation_energy_with_spin_orbit_eV_per_atom": -0.439, "band_gap_with_spin_orbit_eV": 0.38, "dimensions_of_bonding": 3, "is_polar": false, "nearest_neighbours_Å": {"Sb–Te": 3.07, "Np–Te": 3.14, "Tl–Te": 3.38}, "neighbours": {"Tl1": "6 Te (2 at 3.38 and 4 at 3.42 Å) [TlTe₆ octahedron, angles 81 to 99°]", "Tl2": "6 Te (2 at 3.40, 2 at 3.41 and 2 at 3.42 Å) [TlTe₆ octahedron, angles 81 to 101°]", "Np": "6 Te (2 at 3.14 and 4 at 3.16 Å) [NpTe₆ octahedron]", "Sb": "6 Te (2 at 3.07 and 4 at 3.10 Å) [SbTe₆ octahedron]", "Te1": "2 Sb at 3.07 Å, 1 Np at 3.14 Å and 3 Tl (1 at 3.38 and 2 at 3.41 Å)", "Te2": "2 Sb at 3.10 Å, 1 Np at 3.16 Å and 3 Tl (1 at 3.40 and 2 at 3.42 Å)"}, "lowest_mixture_of_other_formulas": [{"formula": "TlSbTe2", "space_group": "R-3m", "share_of_atoms": 0.667, "formation_energy_eV_per_atom": -0.243, "structure_is_from": "the Materials Project"}, {"formula": "TlNpTe2", "space_group": "R-3m", "share_of_atoms": 0.333, "formation_energy_eV_per_atom": -1.017, "structure_is_from": "OQMD"}], "energy_above_that_mixture_meV_per_atom": 10}, "structure": {"cell": {"a": 7.739, "b": 13.382, "c": 8.352, "beta": 107.95}, "sites": [["Tl", "2a", 0, 0, 0], ["Tl", "4g", 0, 0.3372, 0], ["Np", "2d", 0, 0.5, 0.5], ["Sb", "4h", 0, 0.1663, 0.5], ["Te", "4i", 0.2318, 0, 0.7163], ["Te", "8j", 0.2439, 0.3302, 0.7209]], "relaxed_in": "r²SCAN+rVV10", "before_relaxation": {"source": "a calculated one from the Alexandria database", "space_group": "C2/m", "cell": {"a": 7.8, "b": 13.488, "c": 8.463, "beta": 107.85}, "sites": [["Tl", "2a", 0, 0, 0], ["Tl", "4g", 0, 0.3352, 0], ["Np", "2d", 0, 0.5, 0.5], ["Sb", "4h", 0, 0.1663, 0.5], ["Te", "4i", 0.235, 0, 0.714], ["Te", "8j", 0.2404, 0.332, 0.7163]]}}, "notes_on_the_results": {"notes": ["Through its 6 Te, each Tl shares edges with 6 Tl, 2 Np and 4 Sb, and corners with 2 Np and 4 Sb. Through its 6 Te, Np shares edges with 6 Tl and 6 Sb, and corners with 6 Tl. Through its 6 Te, Sb shares edges with 6 Tl, 3 Np and 3 Sb, and corners with 6 Tl.", "The formation energy is relative to hcp Tl, α-Np, rhombohedral Sb and trigonal Te.", "Its orders lie further apart than couplings of spins could put them, mostly by their fillings of the 5f orbitals, so the order is in doubt."]}, "run_times": {"relaxation_and_ground_state": ["The learned potential PET-OMat, first guess at the structure, which DFT may not use (12 atoms): 14 s on 4 vCPUs (AMD EPYC).", "r²SCAN+rVV10 single point, 3 runs (12 atoms, spin-polarised): from 2.2 min (32 k-points, light settings) to 6.2 min (3×3×3 k-mesh) on 4 vCPUs (Intel Xeon), summing to 11 min.", "r²SCAN+rVV10 single point, 10 runs (spin-polarised): from 17 s (12 atoms, 36 k-points, light settings) to 8.2 min (24 atoms, 18 k-points, light settings) on 16 vCPUs, summing to 22 min.", "r²SCAN+rVV10 relaxation, 3 runs (spin-polarised): from 5.8 min (12 atoms, 45 k-points, 8 steps) to 39 min (24 atoms, 60 k-points, 4 steps) on 16 vCPUs (Intel Xeon), summing to 51 min.", "r²SCAN+rVV10 single point with band energies, 3 runs (24 atoms, spin-polarised): from 12 min (18 k-points, bands at 12 k-points) to 33 min (60 k-points, bands at 30 k-points) on 16 vCPUs (Intel Xeon), summing to 76 min.", "r²SCAN+rVV10+SOC single point with band energies (24 atoms, 18 k-points, bands at 12 k-points): 39 min on 16 vCPUs (Intel Xeon).", "Together these used 51 vCPU-hours."]}}